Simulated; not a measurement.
{"molecule": "Rh(SiH3)(CO)", "what": "The cross section and rate for the ionisation of carbonyl(silyl)rhodium by electrons, with its polarisability, in the gas", "formula": "CH3ORhSi", "ligands": {"SiH3": "silyl", "CO": "carbonyl"}, "about": "Each species is calculated as one molecule in vacuum, in its lowest form found. Molecules are chosen to fill series, and some have never been made.", "series": ["The ions of M(SiH3)(CO), in the gas", "The ions of Rh(CO)X, in the gas", "The ions of Rh(SiH3)(CO)ₙ, in the gas"], "method": {"structure": "The lowest form found of the neutral, a singlet, from starts that the learned potential OrbMol-v2 proposed. It was relaxed in ωB97X-D3(BJ), in PySCF.", "cross_section": "The binary-encounter-Bethe (BEB) model of Kim and Rudd (Phys. Rev. A 50, 3954), a formula with no fitted constant, on the binding and kinetic energies of Hartree–Fock orbitals from PySCF 2.15.1. Those are in def2-TZVP. The level with the largest share (86%) of the orbital that ωB97X-D3(BJ)'s ion lacks is moved to ωB97M-V's vertical ionisation energy, as is any that lies above that, and the others keep Hartree–Fock's energies, which are often too deep. The rates depend strongly on those levels, so they're rougher than the peak. It's the total over all the ions that a collision gives, but leaves out excitation followed by autoionisation. Orbitals of like energies are listed together. Atoms beyond Ne have that basis uncontracted, and SBKJC core potentials, after Huo and Kim (Chem. Phys. Lett. 319, 576). Ionisation from those cores is left out.", "on_G₀W₀'s_levels": "The same sum, on ωB97X-D3(BJ)'s orbitals in that basis, with their binding energies from PySCF's G₀W₀ (density-fitted, by analytic continuation), and with no level moved. Each estimates a band of the photoelectron spectrum, without spin–orbit coupling, though beyond about 20 eV a real band often breaks up into satellites. Levels that DFT puts deeper than 40 eV only keep DFT's energies, and are marked so. A level's make-up is Löwdin's, in the free atoms' orbitals.", "dipole_and_polarisability": "ωB97M-V without its VV10 term, in PySCF, with all electrons in x2c-TZVPPall and diffuse functions. The polarisability is the electronic part alone, from the dipole in small static fields."}, "checks_against_measurements": ["On 1 measured peak cross section of a transition metal's compound, BEB on Hartree–Fock's levels is off by 0.30 Å² (2.0%), but that is too few to judge. BEB on G₀W₀'s levels is off by 9.7%.", "The rates, and the cross sections away from the peak, aren't checked.", "On 23 measured first photoelectron bands of transition metals' compounds (mostly closed shells), G₀W₀ is off by a mean of 0.25 eV (2.6%) and at most 0.7 eV, which passes the limit of 5% that was set beforehand. Their deeper levels aren't checked.", "On 16 measured polarisabilities (of hydrides, halides, three metallocenes and OsO4), ωB97M-V is off by a mean of 0.31 Å³ (3.6%), which passes the limit of 6% that was set beforehand, as do its trends. It had no case like this one, so this counts as unchecked."], "vertical_ionisation_energy_eV": {"ωB97M-V": 8.06, "PBE0-D3(BJ)": 8.12, "r²SCAN-D4": 8.2, "B2GP-PLYP-D3(BJ)": 8.38, "CCSD(T)": 8.31}, "Hartree–Fock_orbitals_[binding_eV,kinetic_eV,electrons]": [[9.0, 49.4, 2, "moved to the ionisation energy"], [10.6, 67.3, 4], [10.9, 53.7, 2], [11.3, 58.0, 2], [12.9, 19.1, 2], [13.1, 24.0, 2], [17.2, 51.1, 4], [17.8, 54.0, 2], [19.1, 14.5, 2], [21.7, 66.9, 2], [40.5, 77.2, 2], [63.5, 64.4, 6], [100.8, 43.0, 2], [309.6, 436.2, 2], [561.5, 794.4, 2]], "BEB_cross_section_Å²": {"10 eV": 0.324, "12 eV": 0.982, "15 eV": 2.6, "20 eV": 5.26, "30 eV": 9.19, "50 eV": 12.2, "70 eV": 12.9, "100 eV": 12.6, "200 eV": 10.2, "500 eV": 6.1, "1000 eV": 3.73}, "its_peak": {"eV": 75, "Å²": 12.9}, "BEB_rate_coefficient_for_Maxwellian_electrons_m³_per_s": {"kT = 2 eV": {"value": 5.4e-16, "with_the_methods'_highest_and_lowest_ionisation_energies": [4.8e-16, 5.4e-16]}, "kT = 3 eV": {"value": 3.6e-15, "with_the_methods'_highest_and_lowest_ionisation_energies": [3.4e-15, 3.6e-15]}, "kT = 5 eV": {"value": 2e-14, "with_the_methods'_highest_and_lowest_ionisation_energies": [2e-14, 2e-14]}, "kT = 10 eV": {"value": 9.6e-14, "with_the_methods'_highest_and_lowest_ionisation_energies": [9.4e-14, 9.6e-14]}}, "on_G₀W₀'s_levels": {"G₀W₀_levels_[binding_eV,kinetic_eV,electrons,make-up]": [[8.0, 58.2, 2, "73% Rh 4d"], [8.7, 66.7, 2, "91% Rh 4d"], [9.3, 68.2, 2, "82% Rh 4d"], [9.6, 59.5, 2, "71% Rh 4d"], [10.5, 48.6, 2, "56% Rh 4d, 23% Si 3p"], [12.3, 17.3, 2, "52% H 1s, 38% Si 3p"], [12.5, 20.6, 2, "49% H 1s, 34% Si 3p"], [15.5, 51.5, 4, "59% O 2p, 32% C 2p"], [15.6, 58.7, 2, "32% O 2p, 21% Rh 4d"], [17.6, 18.0, 2, "44% Si 3s, 35% H 1s"], [18.7, 60.1, 2, "34% O 2p, 25% C 2s"], [34.3, 78.3, 2, "57% O 2s"], [55.6, 65.0, 4, "100% Rh 4p", "DFT's"], [56.5, 64.5, 2, "98% Rh 4p", "DFT's"], [89.2, 43.7, 2, "96% Rh 4s", "DFT's"], [282.9, 435.4, 2, "99% C 1s", "DFT's"], [524.7, 793.7, 2, "100% O 1s", "DFT's"]], "BEB_cross_section_Å²": {"8 eV": 0.00193, "10 eV": 0.558, "12 eV": 1.6, "15 eV": 3.61, "20 eV": 6.88, "30 eV": 11.2, "50 eV": 14.4, "70 eV": 14.9, "100 eV": 14.5, "200 eV": 11.6, "500 eV": 6.89, "1000 eV": 4.19}, "its_peak": {"eV": 72, "Å²": 14.9}, "BEB_rate_coefficient_for_Maxwellian_electrons_m³_per_s": {"kT = 2 eV": 8.1e-16, "kT = 3 eV": 5.1e-15, "kT = 5 eV": 2.7e-14, "kT = 10 eV": 1.2e-13}, "agreement": "Its first level, at 7.99 eV, is 1% below ωB97M-V's vertical ionisation energy without its spin–orbit shift. Its peak is 16% above that on Hartree–Fock's levels, and its rate at kT = 3 eV is 43% above theirs."}, "in_ωB97M-V": {"dipole_moment_D": 3.27, "mean_polarisability_Å³": 11.7}, "atoms_in_ωB97X-D3(BJ)_Å": "Rh 0.000 0.000 0.000; Si -1.540 -0.775 -1.434; H -2.531 -1.743 -0.893; H -2.297 0.234 -2.219; H -0.632 -1.515 -2.376; C -1.394 0.734 0.818; O -2.291 1.210 1.349", "run_times": ["ωB97X-D3(BJ) relaxations of a neutral species, with its vibrations, and its single points in four functionals and with spin–orbit coupling, and its ions at that structure, its Hartree–Fock orbitals and its dipole in small fields, in PySCF (7 atoms): 694 s on 4 vCPUs (AMD EPYC).", "ωB97X-D3(BJ) single points of a neutral and its cation, with the neutral's Hartree–Fock orbitals and G0W0 levels, in PySCF (7 atoms): 30 s on 4 vCPUs (AMD EPYC)."]}